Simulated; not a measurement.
{"formula": "Ba2Ag(BO3)2", "space_group": "C2/m", "property": "effective masses", "method": {"name": "r²SCAN without spin–orbit coupling or phonons, as the bare bands' conductivity masses, averaged over each edge's carriers at 300 K", "program": "The DFT code and BoltzTraP2 26.3.1", "known_error": "We have no test on magnets, whose masses depend strongly on the functional."}, "notes": ["A carrier's mass is the harmonic mean over directions.", "The distance to the next band is the least at one k-point, among the states within 0.1 eV of the edge.", "The moments are held in their order, which a real crystal may have lost at 300 K. Another order, even of nearly the same energy, can halve or double a heavy mass.", "Values are capped at 50 mₑ. A heavier mass is only rough, and the interpolation's noise can make it far too light.", "The remaining notes are on the crystal's structure and ground state.", "r²SCAN can choose the wrong magnetic order, or give one to a crystal that really has none."], "caution": "Some of these results are doubtful; see the notes after them.", "values": {"electron_mass_mₑ": 1.0, "electron_masses_by_direction_mₑ": {"along b": 0.34, "at 9° from c": "over 50", "at 9° from the normal to the bc plane": "over 50"}, "electron_density_of_states_mass_mₑ": 8.2, "effective_density_of_conduction_states_at_300_K_per_cm3": 5.9e+20, "distance_to_the_next_conduction_band_of_its_spin_eV": 3.54, "hole_mass_mₑ": 0.89, "hole_masses_by_direction_mₑ": {"along b": 0.3, "at 20° from the normal to the ab plane": "over 50", "at 20° from a": "over 50"}, "hole_density_of_states_mass_mₑ": 7.4, "effective_density_of_valence_states_at_300_K_per_cm3": 5e+20, "distance_to_the_next_valence_band_of_its_spin_eV": 0.58}, "structure": {"cell": {"a": 10.589, "b": 5.175, "c": 6.362, "beta": 115.41}, "sites": [["Ag", "2a", 0, 0, 0], ["Ba", "4i", 0.1963, 0, 0.7003], ["B", "4i", 0.4809, 0, 0.2366], ["O", "4i", 0.3404, 0, 0.1605], ["O", "8j", 0.0594, 0.2729, 0.2813]], "relaxed_in": "r²SCAN", "starting_structure": "a calculated one from the Alexandria database"}, "ground_state": {"method": "r²SCAN", "program": "dft", "energy_above_hull_meV_per_atom": 0, "magnetic_order": "antiferromagnetic"}, "notes_on_the_results": {"notes": ["Electrons: 0.34 mₑ along b, 78 at 9° from c and 290 at 9° from the normal to the bc plane, with a harmonic mean of 1.02. Their density-of-states mass, with all bands and valleys, is 8.20 mₑ. At the edge's own wavevector, the next band of its spin lies 4.16 eV higher. Among the states within 0.1 eV of the edge, that vertical distance falls to about 3.54 eV.", "Holes: 0.30 mₑ along b, 150 at 20° from the normal to the ab plane and 310 at 20° from a, with a harmonic mean of 0.89. Their density-of-states mass, with all bands and valleys, is 7.38 mₑ. At the edge's own wavevector, the next band of its spin lies 0.75 eV lower. Among the states within 0.1 eV of the edge, that vertical distance falls to about 0.58 eV.", "The gap of these bands, 0.64 eV, is well under HSE06's, 2.04, so a light band's mass is probably too light.", "The magnetic cell is twice as large as the crystal's primitive cell. That folds the bands, so the next band can be the same one, brought from another wavevector.", "The remaining notes are on the crystal's structure and ground state.", "Without a U, the gap in r²SCAN of a compound with moments on an open d shell can be several times too narrow."]}, "run_times": {"this_property": ["r²SCAN single point with band energies, 5 runs (22 atoms, 140 k-points, spin-polarised): from 37 s (bands at 86 k-points) to 77 s (bands at 320 k-points) on 16 vCPUs (AMD EPYC), summing to 5.1 min.", "BoltzTraP2, band interpolation and Boltzmann transport (22 atoms, 4 bands, 629 irreducible k-points): 9 s on 4 vCPUs (AMD EPYC).", "Together these used 82 vCPU-minutes."]}}